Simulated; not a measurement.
{"molecule": "LaH2(NH2)", "what": "The cross section and rate for the ionisation of amidodihydridolanthanum by electrons, with its polarisability, in the gas", "formula": "H4LaN", "ligands": {"NH2": "amido"}, "about": "Each species is calculated as one molecule in vacuum, in its lowest form found. Molecules are chosen to fill series, and some have never been made.", "series": ["The ions of MH2(NH2), in the gas", "The ions of La(NH2)X2, in the gas", "The ions of LaH2X, in the gas", "The ions of LaH₃₋ₙ(NH2)ₙ, in the gas"], "method": {"structure": "The lowest form found of the neutral, a singlet, from starts that the learned potential OrbMol-v2 proposed. It was relaxed in ωB97X-D3(BJ), in PySCF.", "cross_section": "The binary-encounter-Bethe (BEB) model of Kim and Rudd (Phys. Rev. A 50, 3954), a formula with no fitted constant, on the binding and kinetic energies of Hartree–Fock orbitals from PySCF 2.15.1. Those are in def2-TZVP. The level with the largest share (100%) of the orbital that ωB97X-D3(BJ)'s ion lacks is moved to ωB97M-V's vertical ionisation energy, as is any that lies above that, and the others keep Hartree–Fock's energies, which are often too deep. The rates depend strongly on those levels, so they're rougher than the peak. It's the total over all the ions that a collision gives, but leaves out excitation followed by autoionisation. Orbitals of like energies are listed together. Atoms beyond Ne have that basis uncontracted, and SBKJC core potentials, after Huo and Kim (Chem. Phys. Lett. 319, 576). Ionisation from those cores is left out.", "on_G₀W₀'s_levels": "The same sum, on ωB97X-D3(BJ)'s orbitals in that basis, with their binding energies from PySCF's G₀W₀ (density-fitted, by analytic continuation), and with no level moved. Each estimates a band of the photoelectron spectrum, without spin–orbit coupling, though beyond about 20 eV a real band often breaks up into satellites. Levels that DFT puts deeper than 40 eV only keep DFT's energies, and are marked so. A level's make-up is Löwdin's, in the free atoms' orbitals.", "dipole_and_polarisability": "ωB97M-V without its VV10 term, in PySCF, with all electrons in x2c-TZVPPall and diffuse functions. The polarisability is the electronic part alone, from the dipole in small static fields."}, "checks_against_measurements": ["On 1 measured peak cross section of a transition metal's compound, BEB on Hartree–Fock's levels is off by 0.30 Å² (2.0%), but that is too few to judge. BEB on G₀W₀'s levels is off by 9.7%.", "The rates, and the cross sections away from the peak, aren't checked.", "On 23 measured first photoelectron bands of transition metals' compounds (mostly closed shells), G₀W₀ is off by a mean of 0.25 eV (2.6%) and at most 0.7 eV, which passes the limit of 5% that was set beforehand. Their deeper levels aren't checked.", "On 16 measured polarisabilities (of hydrides, halides, three metallocenes and OsO4), ωB97M-V is off by a mean of 0.31 Å³ (3.6%), which passes the limit of 6% that was set beforehand, as do its trends. It had no case like this one, so this counts as unchecked."], "vertical_ionisation_energy_eV": {"ωB97M-V": 8.64, "PBE0-D3(BJ)": 8.31, "r²SCAN-D4": 8.13, "B2GP-PLYP-D3(BJ)": 8.43, "CCSD(T)": 8.53}, "Hartree–Fock_orbitals_[binding_eV,kinetic_eV,electrons]": [[9.1, 14.3, 2, "moved to the ionisation energy"], [9.6, 14.3, 2], [10.2, 34.6, 2], [13.0, 41.4, 2], [16.5, 34.3, 2], [26.8, 33.3, 2], [27.8, 24.0, 4], [30.2, 39.9, 2], [48.5, 17.1, 2], [421.9, 601.9, 2]], "BEB_cross_section_Å²": {"10 eV": 0.491, "12 eV": 1.72, "15 eV": 3.44, "20 eV": 5.62, "30 eV": 7.95, "50 eV": 9.63, "70 eV": 9.73, "100 eV": 9.14, "200 eV": 6.94, "500 eV": 3.95, "1000 eV": 2.36}, "its_peak": {"eV": 62, "Å²": 9.78}, "BEB_rate_coefficient_for_Maxwellian_electrons_m³_per_s": {"kT = 2 eV": {"value": 7.6e-16, "with_the_methods'_highest_and_lowest_ionisation_energies": [7.6e-16, 9.5e-16]}, "kT = 3 eV": {"value": 4.7e-15, "with_the_methods'_highest_and_lowest_ionisation_energies": [4.7e-15, 5.4e-15]}, "kT = 5 eV": {"value": 2.3e-14, "with_the_methods'_highest_and_lowest_ionisation_energies": [2.3e-14, 2.5e-14]}, "kT = 10 eV": {"value": 9e-14, "with_the_methods'_highest_and_lowest_ionisation_energies": [9e-14, 9.6e-14]}}, "on_G₀W₀'s_levels": {"G₀W₀_levels_[binding_eV,kinetic_eV,electrons,make-up]": [[8.6, 14.7, 2, "70% H 1s, 24% La 5d"], [9.0, 16.4, 2, "55% H 1s"], [9.4, 33.7, 2, "75% N 2p"], [11.8, 42.2, 2, "67% N 2p"], [15.6, 35.1, 2, "64% N 2p, 33% H 1s"], [24.3, 42.2, 2, "35% N 2s, 34% La 5p"], [25.7, 24.1, 4, "98% La 5p"], [26.6, 31.8, 2, "60% La 5p, 26% N 2s"], [43.8, 17.3, 2, "97% La 5s", "DFT's"], [390.8, 601.4, 2, "100% N 1s", "DFT's"]], "BEB_cross_section_Å²": {"10 eV": 0.76, "12 eV": 2.13, "15 eV": 4.03, "20 eV": 6.36, "30 eV": 8.91, "50 eV": 10.7, "70 eV": 10.7, "100 eV": 10.0, "200 eV": 7.57, "500 eV": 4.28, "1000 eV": 2.56}, "its_peak": {"eV": 60, "Å²": 10.8}, "BEB_rate_coefficient_for_Maxwellian_electrons_m³_per_s": {"kT = 2 eV": 9.6e-16, "kT = 3 eV": 5.6e-15, "kT = 5 eV": 2.7e-14, "kT = 10 eV": 1e-13}, "agreement": "Its first level, at 8.56 eV, is 1% below ωB97M-V's vertical ionisation energy. Its peak is 10% above that on Hartree–Fock's levels, and its rate at kT = 3 eV is 21% above theirs."}, "in_ωB97M-V": {"dipole_moment_D": 3.54, "mean_polarisability_Å³": 10.2}, "atoms_in_ωB97X-D3(BJ)_Å": "La 0.000 0.000 0.000; H -0.425 -2.110 -0.176; H -0.187 1.240 -1.759; N -0.662 0.964 1.943; H -0.841 1.951 2.098; H -0.943 0.483 2.792", "run_times": ["ωB97X-D3(BJ) relaxations of a neutral species, with its vibrations, and its single points in four functionals and with spin–orbit coupling, and its ions at that structure, its Hartree–Fock orbitals and its dipole in small fields, in PySCF (6 atoms): 258 s on 4 vCPUs (Intel Xeon).", "ωB97X-D3(BJ) single points of a neutral and its cation, with the neutral's Hartree–Fock orbitals and G0W0 levels, in PySCF (6 atoms): 15 s on 4 vCPUs (AMD EPYC)."]}